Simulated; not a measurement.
{"film": "amorphous Ga–Zn oxide (Ga:Zn = 1:1)", "defect": "one added H", "method": "Plane-wave PAW DFT in VASP 6.6.1, with the potentials In_d, Ga_d_GW, Zn, O and H, at 450 eV, in a periodic amorphous cell of about 72 metal atoms, made self-consistent at the one k-point (¼, ¼, ¼). Each run begins with a rough one in PBEsol, which in a charged cell gives a BRMIX warning, as it starts from neutral atoms. Every run is a single point at a structure that r²SCAN relaxed in our DFT code, in a cell that a learned potential had quenched. A defect's structure is a minimum from a search about one site. It needn't be the lowest there, nor its charge the stable one. The cell has one defect for about 100 O, and a uniform background cancels any charge. Its O are matched to the perfect film's by the least movement, which also names any vacant site, and a distance from the defect is from the nearest of that site and its H. The O K edge is the absorption of X-rays by one O's 1s electron, in the dipole approximation, as the mean of three polarisations. The cell is made self-consistent, without spin, with a whole 1s electron or half of one taken from that O and from the cell, in the meta-GGA r²SCAN or LAK. With that density held, the empty levels are found at four special k-points. A line's energy is its level, plus the cost in total energy of the whole hole in the same functional, plus one constant for each method, which puts crystalline ZnO's highest peak at 537.6 eV, the median of seven published spectra, which span 1.1 eV. Lines are Gaussians, 1 eV wide at half height, and there are no vibrations or excitations of a second electron. Everything is for 528 to 548 eV. The edge is where the cross-section first reaches 0.25 Mb, the mean energy is weighted by it, and a peak is a maximum that stands out by 3% of the highest. An initial-state shift is the depth of r²SCAN's 1s level with no hole, less the mean in the perfect cell. For that, the levels of the half of the atoms that lie furthest from the defect are aligned with the perfect cell's. The O is the hydroxyl's, or at a vacancy the one within 4 Å whose level the vacancy changes most, up or down. It's compared with the O at the same site of the perfect film. A film's spectrum would be the mean over all its O. The initial-state shifts aren't corrected for the charged defect's periodic images or background. In, Ga and Zn count as bonded to O within 2.65, 2.35 and 2.5 Å, and to H within 2.45, 2.2 and 2.25, and H to O within 1.3.", "film's_making": "The film is modelled by 8 cubic, periodic and stoichiometric cells of 162 atoms, with no surface and no hydrogen of their own. A learned potential cooled each from a melt, at 10 K/ps from 1,900 to 700 K, at no pressure. r²SCAN relaxed the cells to zero pressure, though a cube keeps a shear stress of about 1 GPa, and aged them: it put a vacancy (neutral, and +2) or a proton at each O, or a hydride beside each metal atom, relaxed, undid that and relaxed again, and kept any form that was over 0.04 eV lower with no O–O or metal–metal bond. A wider search can still find lower ones. A sputtered or ALD film isn't made so, and its structure may differ.", "known_errors": "At three sites in r²SCAN with a whole hole, a 3×3×3 mesh in place of the four k-points changed the cross-section by 1% on average, and moved the edge and peaks by at most 0.1 eV, though a faint peak can come or go. No larger cell was tried, and no second code has repeated a spectrum.", "lab_check": "Six measured peaks of crystalline β-Ga₂O₃, In₂O₃ and Mg(OH)₂ were compared with our nearest ones. On the scale that we had fixed beforehand, from the highest peaks of ZnO and MgO, r²SCAN's with a whole hole were 1.0 eV off on average, or 30% of the peaks' spacing, which misses our bar of 15%. That matched different peaks of MgO, so after seeing the spectra we set the scale here on ZnO alone. On it the miss is 0.5 eV (15%) with a whole hole in either functional, which is no fresh test. Half a hole does as well on the oxides, but gives no separate first peak in the hydroxide. The heights weren't checked, and we found no measured spectrum of a film like these or of a defect.", "series": "O K edges: added H atoms in amorphous Ga–Zn oxide (Ga:Zn = 1:1)", "cell": {"name": "cell 7, site 87", "atoms_with_no_defect": "Ga36 Zn36 O90", "side_Å": 12.69, "film's_density_g/cm³": 5.17}, "charge": "+1", "hydrogen_is": "a hydroxyl", "atoms_within_4_Å_of_the_defect_or_described_below,_by_their_numbers_in_this_cell,_xyz_in_Å": "H 162: 0.00 0.00 0.00; O 115: 0.68 0.47 0.50; Ga 32: 1.30 -0.56 1.95; Zn 51: 2.13 0.87 -0.83; O 104: 1.77 -0.85 -1.90; O 149: -1.97 -0.93 1.84; O 113: -2.57 1.25 -0.29; Ga 16: -2.54 0.77 1.46; Zn 63: -2.25 0.43 -2.03; O 117: -1.07 -0.70 -2.90; O 138: 1.33 -2.34 1.80; O 83: -1.27 -2.98 -0.33; O 98: -1.42 2.05 2.30; O 87: 1.53 2.04 -2.28; Zn 44: 0.17 3.12 -1.62; Ga 4: 0.66 -1.04 -3.32; Ga 14: -2.56 -2.40 0.83; O 121: 2.97 0.26 2.06; Zn 59: 0.20 -3.56 0.75; Zn 50: -1.45 -2.45 -2.29; O 161: 0.70 -0.03 3.61; Ga 15: 0.00 3.18 1.88; O 103: -1.55 2.44 -2.34; O 122: -0.20 3.76 0.15", "O": "atom 115", "is": "a hydroxyl's O", "neighbours_(and_how_many_O_each_metal_has)": "Ga at 1.88 Å (4 O), Zn at 2.00 Å (5 O); H at 0.966 Å", "from_the_defect_Å": 0.97, "in_the_perfect_film": "Ga at 1.86 Å (4 O), Ga at 1.90 Å (4 O), Zn at 1.93 Å (4 O)", "moved_from_there_Å": 0.27, "initial-state_shift_in_r²SCAN_eV": 1.12, "of_which_the_change_from_the_perfect_film_eV": 0.99, "absorption_in_the_perfect_film": {"cross-section_in_Mb_at_every_0.5_eV_from_528_eV": {"r²SCAN, whole hole": "0.00 0.00 0.00 0.00 0.00 0.00 0.00 0.02 0.07 0.17 0.32 0.52 0.89 1.32 1.47 1.39 1.09 0.81 0.74 0.87 0.96 0.90 0.69 0.49 0.42 0.40 0.36 0.34 0.32 0.29 0.29 0.32 0.34 0.34 0.34 0.38 0.40 0.37 0.37 0.40 0.44", "r²SCAN, half a hole": "0.00 0.00 0.00 0.00 0.00 0.00 0.01 0.04 0.09 0.17 0.25 0.38 0.59 0.88 1.22 1.45 1.38 1.10 0.97 1.06 1.26 1.31 0.97 0.69 0.63 0.59 0.53 0.48 0.41 0.37 0.39 0.41 0.40 0.38 0.41 0.44 0.42 0.41 0.41 0.46 0.49", "LAK, whole hole": "0.00 0.00 0.00 0.00 0.00 0.00 0.00 0.03 0.08 0.20 0.34 0.55 0.93 1.30 1.44 1.35 1.03 0.76 0.73 0.86 0.91 0.83 0.63 0.47 0.41 0.38 0.34 0.33 0.32 0.29 0.28 0.31 0.34 0.34 0.34 0.37 0.39 0.37 0.37 0.40 0.43"}, "peaks_in_eV_(and_Mb)": {"r²SCAN, whole hole": "535.0 (1.48), 538.0 (0.96)", "r²SCAN, half a hole": "535.6 (1.47), 538.3 (1.34)", "LAK, whole hole": "535.0 (1.44), 537.9 (0.91)"}, "edge_eV": {"r²SCAN, whole hole": 532.76, "r²SCAN, half a hole": 532.98, "LAK, whole hole": 532.69}, "mean_energy_eV": {"r²SCAN, whole hole": 538.59, "r²SCAN, half a hole": 539.0, "LAK, whole hole": 538.56}}, "absorption_with_the_defect": {"cross-section_in_Mb_at_every_0.5_eV_from_528_eV": {"r²SCAN, whole hole": "0.00 0.00 0.00 0.00 0.00 0.00 0.00 0.00 0.00 0.01 0.09 0.27 0.47 0.66 0.94 1.36 1.57 1.44 1.31 1.14 0.82 0.62 0.62 0.64 0.56 0.51 0.47 0.48 0.51 0.52 0.50 0.45 0.42 0.44 0.46 0.46 0.45 0.42 0.39 0.37 0.39", "r²SCAN, half a hole": "0.00 0.00 0.00 0.00 0.00 0.00 0.00 0.00 0.00 0.01 0.03 0.08 0.19 0.32 0.49 0.72 0.96 1.20 1.55 1.63 1.27 1.02 0.98 0.87 0.75 0.64 0.59 0.61 0.65 0.65 0.61 0.55 0.53 0.56 0.57 0.57 0.55 0.50 0.46 0.45 0.45", "LAK, whole hole": "0.00 0.00 0.00 0.00 0.00 0.00 0.00 0.00 0.00 0.03 0.17 0.39 0.54 0.68 0.95 1.32 1.47 1.36 1.27 1.10 0.78 0.60 0.59 0.62 0.56 0.51 0.47 0.46 0.49 0.49 0.48 0.44 0.41 0.42 0.44 0.43 0.44 0.42 0.38 0.36 0.39"}, "peaks_in_eV_(and_Mb)": {"r²SCAN, whole hole": "536.0 (1.57), 542.4 (0.52)", "r²SCAN, half a hole": "537.3 (1.67), 542.3 (0.66)", "LAK, whole hole": "535.9 (1.47)"}, "edge_eV": {"r²SCAN, whole hole": 533.45, "r²SCAN, half a hole": 534.25, "LAK, whole hole": 533.18}, "mean_energy_eV": {"r²SCAN, whole hole": 539.31, "r²SCAN, half a hole": 540.13, "LAK, whole hole": 539.22}}, "change_from_the_perfect_film_eV": {"edge": {"r²SCAN, whole hole": 0.69, "r²SCAN, half a hole": 1.27, "LAK, whole hole": 0.49}, "mean energy": {"r²SCAN, whole hole": 0.73, "r²SCAN, half a hole": 1.13, "LAK, whole hole": 0.66}}, "run_times": ["r²SCAN ground state, with core levels and field gradients, in VASP, 2 runs (162 to 163 atoms): 481 to 645 s each on 16 vCPUs (AMD EPYC, Intel Xeon).", "r²SCAN single point with a core hole, and its absorption at that density, in VASP, 2 runs (162 to 163 atoms): 1,725 to 2,436 s each on 16 vCPUs (AMD EPYC).", "r²SCAN single point with half a core hole, and its absorption at that density, in VASP, 2 runs (162 to 163 atoms): 1,660 to 1,796 s each on 16 vCPUs (AMD EPYC).", "LAK single point with a core hole, and its absorption at that density, in VASP, 2 runs (162 to 163 atoms): 1,879 to 2,474 s each on 16 vCPUs (AMD EPYC, Intel Xeon).", "LAK ground state, with core levels and field gradients, in VASP, 2 runs (162 to 163 atoms): 380 to 432 s each on 16 vCPUs (AMD EPYC, Intel Xeon)."]}